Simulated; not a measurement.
{"formula": "Hf5Mn4Ir", "space_group": "P4/mmm", "property": "Bader charges", "method": {"name": "r²SCAN, with Bader's analysis of the density", "program": "our DFT code", "known_error": "In our tests on over 100 crystals, our DFT code's and VASP's mean charges of an element differed by 0.01 e in the median, and by about 0.3 e at most, in perchlorates, where our DFT code's match a calculation with all the electrons."}, "notes": ["Sites are numbered by element in the order of the structure's list, and are given only where an element's atoms differ by 0.05 e or more.", "A Bader charge is not an oxidation state: in a salt it's usually smaller, and in an alloy it also counts how the atoms share the space.", "Our own script averages the atoms' charges, and gives any maximum of the density on a bond between two like atoms of a non-metal or metalloid to those atoms.", "Electrons between the atoms, as in an electride, count as an atom's unless the density has a maximum there.", "The values leave out spin–orbit coupling.", "The remaining notes are on the crystal's structure and ground state.", "r²SCAN can give a metal moments that are too large, or that the real one lacks, and can choose the wrong order.", "r²SCAN's large moments on Mn made several metals' volumes over 5% too large in our tests."], "structure": {"cell": {"a": 3.195, "c": 16.252}, "sites": [["Hf", "1a", 0, 0, 0], ["Hf", "2g", 0, 0, 0.2095], ["Hf", "2g", 0, 0, 0.3964], ["Mn", "2h", 0.5, 0.5, 0.1025], ["Mn", "2h", 0.5, 0.5, 0.3028], ["Ir", "1d", 0.5, 0.5, 0.5]], "relaxed_in": "r²SCAN", "starting_structure": "a calculated one from the Alexandria database"}, "values": {"mean_charges_e": {"Hf": 1.18, "Mn": -1.03, "Ir": -1.81}, "charges_of_unlike_sites_e": {"Hf1": 0.88, "Hf2": 1.08, "Hf3": 1.44, "Mn1": -0.88, "Mn2": -1.17}, "mean_basin_volumes_Å3": {"Hf": 14.6, "Mn": 17.6, "Ir": 22.6}}, "ground_state": {"method": "r²SCAN", "program": "our DFT code", "energy_above_hull_meV_per_atom": 120, "magnetic_order": "antiferromagnetic"}, "run_times": {"this_property": ["Our DFT code, r²SCAN single point with Bader charges (10 atoms, 512 k-points, spin-polarised): 2.5 min on 4 vCPUs (AMD EPYC)."]}}